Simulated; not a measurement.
{"formula": "Ca2MgRu2", "space_group": "Immm", "property": "optical response and colour of a metal", "method": {"name": "r²SCAN", "program": "dft", "known_error": "In our tests on 21 metals, its reflectance near 633 nm missed the measured one by 4 percentage points in the median, but by 19 to 28 in copper, TiN and AuAl₂, and in an earlier test by 38 in VN."}, "notes": ["The spectrum is that of independent particles, without local fields or spin–orbit coupling. The free electrons' damping isn't calculated, but taken as 0.1 eV. The transitions between bands are smeared by 0.1 eV, and their lifetimes, which would smooth peaks and dips, are left out.", "A reflectance is a flat surface's at normal incidence, and the colour is that of its mirror reflection in daylight. They and ε are means over polarisations. The film is free-standing and has that mean ε, and the sunlight is AM1.5G. The sphere is far smaller than the wavelength, and a value for a range is a mean over photon energy.", "The lowest plasmon is taken as the first energy at which ε₁ rises through zero with an ε₂ under 2, or under 5 if that zero is sharp. The strongest peak of energy loss can lie far higher. Over 8 eV ε₁ often grazes zero, so the plasmon can be many eV wide, and another zero could have counted. Its energy hasn't been tested against measurement."], "values": {"unscreened_plasma_energy_of_free_electrons_eV": 4.81, "least_unscreened_plasma_energy_over_polarisations_eV": 2.38, "polarisation_of_plasmon_and_onset": "along b", "lowest_plasmon_eV": 9.62, "interband_onset_eV": null, "reflectance_percent": {"450 nm": 54, "550 nm": 57, "633 nm": 53, "650 nm": 53}, "permittivity_at_633_nm": {"ε1": 6.4, "ε2": 24}, "interband_ε2": {"0.5 eV": 9.7, "0.75 eV": 8.3, "1 eV": 5.5, "1.25 eV": 9.2, "1.5 eV": 17, "2 eV": 25, "3 eV": 15, "5 eV": 4.2}, "colour_CIELAB": {"L*": 80, "a*": -2, "b*": 1, "C*": 2}, "sunlight_absorbed_by_an_opaque_piece_percent": 46, "daylight_through_a_10_nm_film_percent": 20, "width_of_hyperbolic_range_eV": 0.42, "absorption_of_a_small_sphere_in_water_um2_per_um3": {"400 to 700 nm": 12, "700 to 1350 nm": 3.9}, "mean_interband_ε2_from_800_to_2500_nm": 9.4}, "structure": {"cell": {"a": 4.689, "b": 4.959, "c": 9.393}, "sites": [["Ca", "4i", 0, 0, 0.2994], ["Mg", "2b", 0, 0.5, 0.5], ["Ru", "4g", 0, 0.2585, 0]], "relaxed_in": "r²SCAN", "starting_structure": "a calculated one from the Alexandria database"}, "ground_state": {"method": "r²SCAN", "program": "dft", "energy_above_hull_meV_per_atom": 68, "magnetic_order": "none"}, "notes_on_the_results": {"notes": ["The free electrons' plasma energy is 4.81 eV (2.7 along a, 7.5 along b and 2.4 along c). The plasmon is given for light polarised along b, where the crystal conducts best. With the transitions between bands, the lowest plasmon lies at 9.62 eV, where that polarisation's ε₁ rises through zero and ε₂, with the free electrons' part, is 1.2.", "Up to 8 eV, the mean ε₂ of the transitions between bands has local peaks of 11 at 0.6 eV and 25 at 2.0 eV. For light polarised along b, the ε₂ of the transitions between bands is already over 1 at 0.3 eV, the lowest energy that is looked at, so no onset is given. A clear window, in which it stays under 1 just above the plasmon, is looked for only where the plasmon lies under 5 eV.", "At 633 nm, by axis, ε is 12 + 29i along a, −3.7 + 29i along b and 11 + 14i along c. Depending on the polarisation, it reflects 56% along a, 62% along b and 42% along c, a contrast of 19 points by the unrounded values.", "The absorption of a small sphere of it in water has no strong, clear peak between 0.5 and 5 eV, but rises to 108 μm² per μm³ by 5 eV. The sphere's plasmon needs ε₁ near −3.5 and a small ε₂.", "From 0.78 eV to 1.20 eV the crystal is hyperbolic: ε₁ is negative for one polarisation and positive for another, and in both larger in size than ε₂. The loss matters least at 1.06 eV, where ε is 14 + 5.6i along a, −27 + 11i along b and 13 + 6.0i along c. Its lower end is set by the positive ε₁, and just beyond it ε is 5.4 + 5.7i along c. Its upper end is set by the negative ε₁, and just beyond it ε is −13 + 13i along b."]}, "run_times": {"this_property": ["r²SCAN single point with independent-particle optics (5 atoms, 600 k-points, 84 bands, k·p interpolation between the k-points): 1.7 min on 4 vCPUs (Intel Xeon)."]}}